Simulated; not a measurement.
{"formula": "KTaTeO6", "space_group": "P-31c", "property": "relaxed structure and formation energy", "method": {"name": "r²SCAN", "program": "dft", "known_error": "On oxides and halides in our tests, it missed measured formation enthalpies by 0.07 eV per atom and volumes by 1% on average. Its competing phases and elements may have used any of our builds. Put on one zero, their energies agreed within 0.13 meV per atom in nine of ten, but about one magnetic run in fifty ended in another state."}, "notes": ["A learned potential took the relaxation's first steps, and DFT finished it. No distortion of lower symmetry was looked for, except any that an order of spins or orbitals brings, so the crystal may be unstable against one.", "The values with spin–orbit coupling rest on a further run, with no atom moved. All the others leave it out.", "The hull is built from a list of measured and predicted phases of these elements, in the same method. Most of those were relaxed by a learned potential and then loosely by DFT, which in a few left the potential's cell as it was.", "In our tests the cohesive energies of 22 transition metals missed by 0.4 eV per atom on average, and a compound carries its elements' errors in proportion.", "The formation energy is relative to bcc K, bcc Ta, trigonal Te and O₂ molecules.", "In a wide-gap oxide of Ti, V, Nb, Ta, Mo or W, the gap in r²SCAN is typically 0 to 15% below the measured edge of absorption, by our tests."], "structure": {"cell": {"a": 5.299, "c": 11.757}, "sites": [["K", "2b", 0, 0, 0], ["Ta", "2c", "1/3", "2/3", 0.25], ["Te", "2d", "2/3", "1/3", 0.25], ["O", "12i", 0.0088, 0.395, 0.6573]], "relaxed_in": "r²SCAN", "before_relaxation": {"source": "a calculated one from the Alexandria database", "space_group": "P-31c", "cell": {"a": 5.362, "c": 11.984}, "sites": [["K", "2b", 0, 0, 0], ["Ta", "2c", "1/3", "2/3", 0.25], ["Te", "2d", "2/3", "1/3", 0.25], ["O", "12i", 0.0073, 0.3956, 0.6576]]}}, "values": {"formation_energy_eV_per_atom": -2.063, "energy_above_hull_meV_per_atom": 62, "cohesive_energy_eV_per_atom": 5.19, "band_gap_eV": 3.03, "gap_is_direct": false, "least_direct_gap_eV": 3.13, "density_g_per_cm3": 5.15, "volume_Å3_per_atom": 15.89, "magnetic_order": "none", "formation_energy_with_spin_orbit_eV_per_atom": -2.054, "band_gap_with_spin_orbit_eV": 3.03, "least_direct_gap_with_spin_orbit_eV": 3.12, "dimensions_of_bonding": 3, "is_polar": false, "nearest_neighbours_Å": {"Te–O": 1.93, "Ta–O": 2.0, "K–O": 2.78}, "neighbours": {"K": "6 O at 2.78 Å [KO₆ octahedron, angles 80 to 100°]", "Ta": "6 O at 2.00 Å [TaO₆ octahedron, angles 76 to 100°]", "Te": "6 O at 1.93 Å [TeO₆ octahedron, angles 79 to 100°]", "O": "1 Te at 1.93 Å, 1 Ta at 2.00 Å (Te–O–Ta 102°) and 1 K at 2.78 Å"}, "lowest_mixture_of_other_formulas": [{"formula": "K2TaTe3O12", "space_group": "R-3m", "share_of_atoms": 0.667, "formation_energy_eV_per_atom": -1.668, "structure_is_from": "Alexandria"}, {"formula": "K2Ta4O11", "space_group": "R-3c", "share_of_atoms": 0.315, "formation_energy_eV_per_atom": -3.022, "structure_is_from": "the Materials Project"}, {"formula": "O2", "space_group": "C2/m", "share_of_atoms": 0.018, "formation_energy_eV_per_atom": -0.028, "structure_is_from": "the Materials Project"}], "energy_above_that_mixture_meV_per_atom": 1}, "notes_on_the_results": {"notes": ["Through its 6 O, Ta shares edges with 3 Te. Through its 6 O, Te shares edges with 3 Ta. That count leaves out K.", "The crystal lies 62 meV per atom above another structure of this formula, one built by analogy with a form of KTaWO₆, in space group Ima2. That structure has a formation energy of −2.125 eV per atom and 15.1 Å³ per atom, and is listed with 18 atoms in its primitive cell. On its own mesh of k-points, that structure's gap is 3.1 eV in r²SCAN.", "The relaxed crystal is itself among the listed phases, one from Alexandria.", "No moments survive from a start with parallel spins.", "The band gap is indirect, from M to Γ. The least direct gap lies at Γ."]}, "run_times": {"relaxation_and_ground_state": ["The learned potential PET-MAD, first guess at the structure, which DFT may not use (18 atoms): 12 s on 4 vCPUs (Intel Xeon).", "r²SCAN single point, 3 runs (18 atoms): from 6 s (32 k-points) to 23 s (196 k-points) on 4 vCPUs (Intel Xeon), summing to 47 s.", "r²SCAN relaxation (18 atoms, 48 k-points, 6 steps): 12 s on 4 vCPUs (Intel Xeon 6975P-C).", "r²SCAN single point with band energies, 2 runs (18 atoms, 48 k-points): 9 s (bands at 36 k-points) and 13 s (bands at 9 k-points) on 4 vCPUs.", "r²SCAN+SOC single point with band energies (18 atoms, 32 k-points, bands at 8 k-points): 21 s on 4 vCPUs (Intel Xeon Platinum 8124M).", "Together these used 7.6 vCPU-minutes."]}}